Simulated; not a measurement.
{"formula": "K2AuI", "space_group": "P2_1/m", "property": "Mössbauer parameters", "of": {"nucleus": "197Au"}, "method": {"name": "r²SCAN+rVV10", "program": "dft", "known_error": "Those of linear gold(I) were 11 to 38% too small, and those of square-planar gold(III) up to 1.9 mm/s off, most of all where the measured one is near zero."}, "notes": ["Spin–orbit coupling is left out, which can move the gradients at and beside Au and I. In our tests it moved some heavy elements' by next to nothing, and Bi's in Bi₂Se₃ by over half.", "The line was fitted to shifts from −1.47 to +2.45 mm/s, so one outside that range may be further off.", "The remaining notes are on the crystal's structure and ground state.", "In our tests on compounds of Rh, Ir, Pd, Pt or Au with oxygen or a halogen, the gap in r²SCAN+rVV10 was typically 30 to 50% narrower than HSE06's, which may itself be too wide."], "structure": {"cell": {"a": 6.698, "b": 4.884, "c": 9.128, "beta": 102.71}, "sites": [["K", "2e", 0.1708, 0.25, 0.1414], ["K", "2e", 0.3019, 0.25, 0.6885], ["Au", "2e", 0.6206, 0.25, 0.0355], ["I", "2e", 0.7761, 0.25, 0.5946]], "relaxed_in": "r²SCAN+rVV10", "starting_structure": "a calculated one from the Alexandria database"}, "values": {"sites": {"Au": {"isomer_shift_mm_per_s": null, "quadrupole_splitting_mm_per_s": 1.92, "Vzz_1e21_V_per_m2": 17.5, "asymmetry": 0.46, "Vzz_axis": "at 88° to its shortest bond (to Au)"}}}, "ground_state": {"method": "r²SCAN+rVV10", "program": "dft", "energy_above_hull_meV_per_atom": 40, "magnetic_order": "none"}, "notes_on_the_results": {"notes": ["The parameters are for atoms at rest. Velocities are for the γ ray of 77.3 keV. The splitting has the sign of eQVzz, for the ground level's tabulated quadrupole moment Q of +547 mb (Stone, IAEA, INDC(NDS)-0833, 2021).", "At Au the isomer shift comes out as +6.79 mm/s.", "By Löwdin's projections in the DFT code, Au's d orbitals hold 9.92 electrons, and dxy + dx²−y² − (dxz + dyz)/2 − dz² is −0.01, with z along the axis of Vzz. These counts move charge from anions to cations, so they compare only between sites with like neighbours, and to about 0.03 electron. A positive imbalance makes Vzz more positive, but uneven p orbitals, which aren't counted, often outweigh it.", "The isomer shift is against a source in Pt, from the density at the nucleus by a straight line that is fitted to the measured shifts of 12 sites. It misses those by nearly a fifth of their range, so the shift isn't given as a value."]}, "run_times": {"this_property": ["r²SCAN+rVV10 single point with electric field gradients (8 atoms, 120 k-points): 21 s on 4 vCPUs (Intel Xeon).", "r²SCAN+rVV10 single point (8 atoms, 120 k-points): 27 s on 4 vCPUs (Intel Xeon).", "Together these used 3.2 vCPU-minutes."]}}